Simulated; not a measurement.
{"formula": "Ba4PbS5", "space_group": "I4", "property": "band gap under pressure", "method": {"name": "r²SCAN+rVV10, from cells of slightly less and more volume with the shape and atoms relaxed, at 0 K", "program": "dft", "known_error": "In our tests of r²SCAN on nine mostly stiff crystals without moments, the gap's dE/d ln V was on average 1.0 eV from the measured one and its dE/dP 7 meV per GPa, though a soft crystal's error per GPa can be many times that."}, "notes": ["The slopes leave out spin–orbit coupling, which can change them.", "The remaining notes are on the crystal's structure and ground state.", "The gap in r²SCAN+rVV10 is typically 20 to 30% too narrow, by our tests."], "structure": {"cell": {"a": 9.964, "c": 6.353}, "sites": [["Ba", "8c", 0.1004, 0.2985, 0], ["Pb", "2a", 0, 0, 0.4791], ["S", "2a", 0, 0, 0.0476], ["S", "8c", 0.0975, 0.2948, 0.4992]], "relaxed_in": "r²SCAN+rVV10", "starting_structure": "a calculated one from the Alexandria database"}, "values": {"gap_slope_with_pressure_meV_per_GPa": -78.1, "gap_slope_with_log_volume_eV": 3.54, "least_direct_gap_slope_with_log_volume_eV": 2.15, "hydrostatic_bulk_modulus_GPa": 45.3}, "ground_state": {"method": "r²SCAN+rVV10", "program": "dft", "energy_above_hull_meV_per_atom": 4, "band_gap_eV": 2.55, "band_gap_with_spin_orbit_eV": 2.54, "magnetic_order": "none"}, "notes_on_the_results": {"notes": ["With 2% less and more volume (steps of 0.02 in ln V), and the shape and atoms relaxed, the pressure changes by +0.95 and −0.86 GPa, which is a bulk modulus of 45.3 GPa. Each 1% of volume changes a by 0.32% and c by 0.37%.", "The r²SCAN+rVV10 gap changes by −72 meV when squeezed and by +69 meV when stretched, so dE/d ln V is 3.54 eV and dE/dP is −78.1 meV per GPa.", "The least direct gap changes by −44 meV when squeezed and by +42 meV when stretched, so its dE/d ln V is 2.15 eV and its dE/dP is −47.4 meV per GPa."]}, "run_times": {"this_property": ["r²SCAN+rVV10 relaxation in a fixed cell, 5 runs (10 atoms, 160 k-points): from 16 s (3 steps) to 30 s (5 steps) on 16 vCPUs (Intel Xeon), summing to 1.7 min.", "r²SCAN+rVV10 single point with band energies, 3 runs (10 atoms, 32 k-points, bands at 39 k-points): 31 to 69 s each on 4 vCPUs (Intel Xeon), summing to 2.8 min.", "Together these used 38 vCPU-minutes."]}}